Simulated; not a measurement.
{"material": "amorphous Ga₀.₈Nb₀.₂O₁.₇ on GaN", "family": "amorphous insulators on GaN and silicon carbide", "design": {"channel": "GaN", "host": "Ga", "guest": "Nb", "share": 0.2, "nitrogen": 0}, "what": "one cell of amorphous Ga₀.₈Nb₀.₂O₁.₇", "formula": "Ga35Nb9O75", "method": "Quenched from the melt with the learned potential PET-MAD, which also gave the vibrations, and relaxed with its cell in r²SCAN (our DFT code). The gap with vibrations is from one snapshot, so its difference from the gap at rest is noisy. A gap is at Γ. It passes over one filled level for every 20 anions, and up to as many empty ones that are spread over fewer than ten atoms. The optical permittivity is from r²SCAN in VASP.", "check_against_measurements": {"summary": "Barriers for holes were compared with 18 photoemission values from three groups, mostly of simple oxides on GaN. A change of insulator within one group's values was 0.63 eV off, against 1.03 eV for predicting no change, but among the metal oxides alone it was hardly better than predicting no change. Barriers for electrons failed the same check (1.6 eV off, no better than no change), and oxynitrides, the interface's own dipole and the other properties are unchecked.", "properties": {"barrier for holes": {"bar": "missed, with an error in a change of 0.63 eV, where 0.5 was allowed and predicting no change gives 1.03", "least_change_taken_as_resolved": "0.65 eV"}}, "failed": {"barrier for electrons": "an error in a change of 1.63 eV, against a bar of 0.50 and 1.60 for predicting no change"}}, "known_limit": "Against 12 measured cases on GaN and SiC, ten of this method's conduction edges were within about 0.8 eV, as often high as low. MgO's was about 3 eV too low, and that of an oxide of Al and Ti 1.5 eV too high. So a change in the barrier for electrons between insulators was no better than predicting none.", "caveats": ["By our own rule, a cell is partly crystallised if its cations' strongest Bragg peak is over half a perfect crystal's. Glassy ones have 0.15 to 0.4 of it, and some lie between.", "The hybrid's gaps of these glasses can miss those of real films by about 2 eV either way. Silica's is 9.9 eV against a measured 8.9 (Afanas'ev and Stesmans, 2000), and MgO's barriers on GaN are 2.3 eV for holes and 0.1 for electrons, against a measured 1.2 and 2.8 (Supardan and colleagues, 2019)."], "quench_ps": 15.0, "partly_crystallised": false, "density_g_cm3": 4.584, "optical_permittivity_zz": 3.502, "gap_ev": {"r2scan": 3.362, "hse06": 4.525, "dielectric_dependent_pbe0": 5.63, "dielectric_dependent_pbe0_with_vibrations": 5.2}, "cations": {"Ga": {"anions_around": 4.429, "median_bond_angstrom": 1.878}, "Nb": {"anions_around": 5.333, "median_bond_angstrom": 1.924}}, "largest_force_left_ev_angstrom": 0.051, "structure_from_learned_potential": {"lattice_angstrom": [[11.785, 0.0, 0.0], [0.0, 11.785, 0.0], [0.0, 0.0, 11.785]], "sites_fractional": [["O", 0.3122, 0.5547, 0.7995], ["O", 0.0005, 0.4027, 0.2493], ["O", 0.076, 0.8364, 0.4757], ["O", 0.7751, 0.2083, 0.4358], ["Ga", 0.7875, 0.0843, 0.1223], ["Ga", 0.6203, 0.7818, 0.2423], ["Ga", 0.7891, 0.5414, 0.567], ["Ga", 0.8544, 0.8814, 0.6554], ["O", 0.7393, 0.3943, 0.5528], ["O", 0.2425, 0.2616, 0.9126], ["O", 0.6803, 0.8676, 0.6449], ["Ga", 0.2487, 0.0819, 0.5307], ["Nb", 0.8392, 0.4513, 0.9493], ["O", 0.437, 0.5409, 0.5576], ["Ga", 0.862, 0.2906, 0.5411], ["Ga", 0.2458, 0.3036, 0.6314], ["Ga", 0.5333, 0.7748, 0.968], ["O", 0.8769, 0.0016, 0.43], ["O", 0.4397, 0.2058, 0.084], ["Ga", 0.3317, 0.4539, 0.2125], ["O", 0.7997, 0.4137, 0.3323], ["Ga", 0.2366, 0.1218, 0.8322], ["O", 0.8342, 0.9512, 0.0731], ["Ga", 0.7584, 0.8319, 0.0188], ["O", 0.2165, 0.7674, 0.2942], ["O", 0.296, 0.2314, 0.4905], ["Ga", 0.222, 0.6779, 0.7706], ["O", 0.9398, 0.5592, 0.893], ["O", 0.4162, 0.4297, 0.9623], ["O", 0.1128, 0.0844, 0.4627], ["O", 0.5691, 0.3011, 0.9052], ["O", 0.4701, 0.1363, 0.3241], ["O", 0.9524, 0.7592, 0.2737], ["Ga", 0.9713, 0.4771, 0.3825], ["O", 0.2056, 0.4601, 0.5637], ["O", 0.4785, 0.7197, 0.2836], ["O", 0.4253, 0.875, 0.9155], ["O", 0.8556, 0.7949, 0.5211], ["O", 0.8023, 0.0321, 0.6685], ["Ga", 0.5598, 0.4711, 0.8995], ["Ga", 0.3493, 0.5751, 0.966], ["Ga", 0.0154, 0.9794, 0.5029], ["O", 0.0663, 0.1526, 0.8408], ["Nb", 0.6828, 0.1915, 0.8859], ["O", 0.5399, 0.3109, 0.4932], ["O", 0.7948, 0.3154, 0.8762], ["O", 0.4261, 0.3464, 0.2709], ["O", 0.0135, 0.3722, 0.989], ["Ga", 0.2233, 0.5772, 0.4613], ["O", 0.3894, 0.3369, 0.6868], ["Ga", 0.398, 0.2712, 0.9484], ["Ga", 0.4722, 0.0024, 0.8433], ["Nb", 0.4172, 0.8263, 0.6305], ["O", 0.2226, 0.9822, 0.9021], ["O", 0.8211, 0.441, 0.1045], ["O", 0.3053, 0.7082, 0.5049], ["O", 0.6815, 0.864, 0.3653], ["O", 0.9114, 0.5289, 0.6617], ["Ga", 0.9445, 0.6443, 0.7666], ["Ga", 0.0989, 0.3079, 0.8785], ["O", 0.6762, 0.0725, 0.2476], ["Nb", 0.9353, 0.103, 0.7556], ["O", 0.3372, 0.591, 0.1256], ["Ga", 0.9673, 0.7296, 0.4262], ["O", 0.8826, 0.1874, 0.1781], ["O", 0.5194, 0.7621, 0.5001], ["O", 0.3337, 0.5478, 0.3498], ["O", 0.6124, 0.834, 0.0945], ["O", 0.7038, 0.5251, 0.9176], ["Ga", 0.551, 0.3182, 0.6541], ["O", 0.0907, 0.6317, 0.7082], ["O", 0.8495, 0.7642, 0.7611], ["O", 0.4952, 0.6279, 0.9448], ["Ga", 0.0594, 0.4699, 0.6326], ["Ga", 0.4165, 0.2652, 0.403], ["O", 0.2838, 0.8056, 0.7107], ["O", 0.0648, 0.5957, 0.1177], ["Ga", 0.2276, 0.8313, 0.4325], ["O", 0.6343, 0.2003, 0.709], ["O", 0.6912, 0.6521, 0.6067], ["O", 0.5064, 0.7381, 0.7229], ["O", 0.8544, 0.5931, 0.4237], ["O", 0.6255, 0.0439, 0.5108], ["Ga", 0.6888, 0.7878, 0.506], ["Ga", 0.8595, 0.331, 0.2084], ["O", 0.836, 0.1057, 0.8749], ["Nb", 0.5432, 0.1945, 0.1992], ["Ga", 0.6729, 0.3358, 0.4089], ["Ga", 0.4096, 0.4928, 0.7007], ["Ga", 0.337, 0.7234, 0.2128], ["O", 0.2421, 0.7054, 0.9282], ["O", 0.9968, 0.9667, 0.6665], ["O", 0.6393, 0.3064, 0.2529], ["Nb", 0.7307, 0.0438, 0.3987], ["Ga", 0.7432, 0.5587, 0.3053], ["O", 0.9189, 0.2296, 0.6684], ["O", 0.1203, 0.3608, 0.7302], ["Ga", 0.6425, 0.0349, 0.6709], ["O", 0.0702, 0.5969, 0.427], ["O", 0.6704, 0.7901, 0.8913], ["O", 0.8773, 0.7312, 0.0348], ["O", 0.3144, 0.9395, 0.508], ["O", 0.4729, 0.9694, 0.6838], ["Ga", 0.0815, 0.4383, 0.1171], ["Nb", 0.0018, 0.7369, 0.1277], ["O", 0.2213, 0.387, 0.1351], ["O", 0.6073, 0.5449, 0.3924], ["O", 0.6251, 0.0357, 0.8404], ["Nb", 0.2522, 0.8572, 0.9896], ["O", 0.3464, 0.8451, 0.1129], ["O", 0.1092, 0.843, 0.0651], ["Ga", 0.6725, 0.7402, 0.743], ["Nb", 0.4726, 0.6203, 0.4296], ["O", 0.9849, 0.3825, 0.5056], ["O", 0.7172, 0.6664, 0.2084], ["O", 0.6662, 0.1571, 0.0455], ["O", 0.2315, 0.1457, 0.6761], ["O", 0.3975, 0.1335, 0.8587], ["O", 0.5596, 0.4601, 0.7382]]}, "structure_after_r2scan": {"lattice_angstrom": [[11.842, 0.149, -0.032], [0.149, 11.666, -0.302], [-0.032, -0.302, 11.746]], "sites_fractional": [["O", 0.3138, 0.5621, 0.7957], ["O", 0.0134, 0.3949, 0.2479], ["O", 0.0722, 0.831, 0.479], ["O", 0.7727, 0.2047, 0.4381], ["Ga", 0.7884, 0.0749, 0.1197], ["Ga", 0.6186, 0.7751, 0.2426], ["Ga", 0.7932, 0.5475, 0.5506], ["Ga", 0.8534, 0.8812, 0.6567], ["O", 0.7425, 0.4005, 0.551], ["O", 0.2328, 0.2683, 0.9146], ["O", 0.676, 0.8699, 0.6463], ["Ga", 0.2467, 0.0826, 0.5292], ["Nb", 0.8335, 0.4595, 0.9643], ["O", 0.4466, 0.5399, 0.5536], ["Ga", 0.8638, 0.2924, 0.5379], ["Ga", 0.2516, 0.3078, 0.6333], ["Ga", 0.5283, 0.7801, 0.9708], ["O", 0.875, 0.9961, 0.4288], ["O", 0.4397, 0.209, 0.0807], ["Ga", 0.3371, 0.4502, 0.2108], ["O", 0.8122, 0.3964, 0.3359], ["Ga", 0.231, 0.1249, 0.8313], ["O", 0.8364, 0.9367, 0.0705], ["Ga", 0.758, 0.8148, 0.0207], ["O", 0.2153, 0.7672, 0.2922], ["O", 0.2997, 0.2271, 0.4888], ["Ga", 0.2217, 0.6864, 0.7719], ["O", 0.9196, 0.5453, 0.8714], ["O", 0.4094, 0.4321, 0.9577], ["O", 0.1094, 0.0801, 0.464], ["O", 0.5767, 0.3094, 0.919], ["O", 0.4773, 0.1307, 0.3164], ["O", 0.9534, 0.7646, 0.2732], ["Ga", 0.9779, 0.4685, 0.3844], ["O", 0.2088, 0.4603, 0.5642], ["O", 0.4801, 0.7098, 0.2809], ["O", 0.4235, 0.8859, 0.9221], ["O", 0.8521, 0.7907, 0.5207], ["O", 0.7993, 0.0335, 0.6675], ["Ga", 0.5563, 0.4745, 0.9079], ["Ga", 0.3435, 0.5803, 0.9649], ["Ga", 0.0119, 0.9782, 0.5035], ["O", 0.0628, 0.159, 0.8342], ["Nb", 0.6806, 0.192, 0.8916], ["O", 0.5442, 0.3077, 0.4938], ["O", 0.7939, 0.321, 0.8952], ["O", 0.4294, 0.3412, 0.2739], ["O", 0.0107, 0.3818, 0.9935], ["Ga", 0.2271, 0.5736, 0.4629], ["O", 0.3947, 0.3443, 0.6849], ["Ga", 0.3853, 0.276, 0.9532], ["Ga", 0.4686, 0.0056, 0.8423], ["Nb", 0.4101, 0.8248, 0.6277], ["O", 0.2185, 0.9916, 0.9098], ["O", 0.8237, 0.4532, 0.1302], ["O", 0.3021, 0.7076, 0.5091], ["O", 0.6776, 0.8621, 0.3671], ["O", 0.9184, 0.5452, 0.6409], ["Ga", 0.9403, 0.6483, 0.7649], ["Ga", 0.0912, 0.317, 0.8742], ["O", 0.6847, 0.0699, 0.2469], ["Nb", 0.9289, 0.1096, 0.754], ["O", 0.333, 0.5874, 0.1254], ["Ga", 0.965, 0.7238, 0.4231], ["O", 0.8912, 0.1795, 0.1568], ["O", 0.5179, 0.757, 0.4968], ["O", 0.3377, 0.5442, 0.3502], ["O", 0.6134, 0.8314, 0.0984], ["O", 0.6941, 0.5287, 0.9507], ["Ga", 0.5536, 0.3196, 0.6548], ["O", 0.0898, 0.6338, 0.72], ["O", 0.8478, 0.7727, 0.7651], ["O", 0.4879, 0.632, 0.9495], ["Ga", 0.0625, 0.4733, 0.6309], ["Ga", 0.4209, 0.2583, 0.4039], ["O", 0.2806, 0.8123, 0.7139], ["O", 0.0735, 0.5988, 0.1189], ["Ga", 0.2222, 0.8272, 0.435], ["O", 0.6329, 0.2026, 0.7163], ["O", 0.6898, 0.6537, 0.6], ["O", 0.5016, 0.7371, 0.7202], ["O", 0.8596, 0.5889, 0.408], ["O", 0.6216, 0.0472, 0.5117], ["Ga", 0.6853, 0.7879, 0.5042], ["Ga", 0.8762, 0.3222, 0.2048], ["O", 0.8341, 0.1103, 0.8779], ["Nb", 0.5455, 0.195, 0.1944], ["Ga", 0.6738, 0.3408, 0.4078], ["Ga", 0.4184, 0.5029, 0.6988], ["Ga", 0.3383, 0.7244, 0.2124], ["O", 0.2406, 0.7155, 0.9313], ["O", 0.9943, 0.9696, 0.667], ["O", 0.6408, 0.3071, 0.2506], ["Nb", 0.7287, 0.0417, 0.4], ["Ga", 0.7554, 0.5358, 0.2747], ["O", 0.906, 0.2371, 0.6727], ["O", 0.1206, 0.3674, 0.7297], ["Ga", 0.6393, 0.0365, 0.67], ["O", 0.075, 0.5917, 0.4248], ["O", 0.6654, 0.7803, 0.8922], ["O", 0.8823, 0.7159, 0.0329], ["O", 0.3118, 0.9367, 0.5081], ["O", 0.466, 0.969, 0.6822], ["Ga", 0.0901, 0.4392, 0.1203], ["Nb", 0.0054, 0.7411, 0.1283], ["O", 0.2279, 0.3793, 0.1345], ["O", 0.6159, 0.5297, 0.3794], ["O", 0.6205, 0.0364, 0.8382], ["Nb", 0.2503, 0.8689, 0.9981], ["O", 0.35, 0.846, 0.1171], ["O", 0.1093, 0.8509, 0.072], ["Ga", 0.6646, 0.7438, 0.7388], ["Nb", 0.4818, 0.6096, 0.4228], ["O", 0.9909, 0.3744, 0.505], ["O", 0.7182, 0.6609, 0.2065], ["O", 0.663, 0.1481, 0.0479], ["O", 0.2341, 0.1512, 0.6759], ["O", 0.3923, 0.1399, 0.856], ["O", 0.5643, 0.4635, 0.7456]]}, "run_times": ["r²SCAN and HSE06 on the channel's crystal in our DFT code (4 atoms): 11 s on 16 vCPUs (Intel Xeon).", "melt, quench and vibrations of the glass with PET-MAD, 6 runs (119 atoms): 2,538 to 2,994 s each on 4 vCPUs (AMD EPYC).", "r²SCAN relaxation of the glass in our DFT code, 6 runs (119 atoms): 226 to 784 s each on 16 vCPUs (AMD EPYC).", "levels of the glass in our DFT code, once with HSE06 and twice with dielectric-dependent PBE0, 6 runs (119 atoms): 378 to 863 s each on 16 vCPUs (AMD EPYC, Intel Xeon).", "melt and quench of the insulator on the channel with PET-MAD, 10 runs (301 atoms): 961 to 3,075 s each on 16 vCPUs (AMD EPYC, Intel Xeon).", "r²SCAN relaxation of the stack in our DFT code, 10 runs (391 atoms): 433 to 1,343 s each on 16 vCPUs (AMD EPYC, Intel Xeon)."]}